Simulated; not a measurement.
{"formula": "Sc4CoCu2Al", "space_group": "R-3m", "property": "relaxed structure and formation energy", "method": {"name": "r²SCAN", "program": "dft", "known_error": "On magnetic metals in our tests, it missed measured formation enthalpies by 0.08 eV per atom and volumes by 2% on average. Its competing phases and elements may have used any of our builds. Put on one zero, their energies agreed within 0.13 meV per atom in nine of ten, but about one magnetic run in fifty ended in another state."}, "notes": ["A learned potential took the relaxation's first steps, and DFT finished it. No distortion of lower symmetry was looked for, except any that an order of spins or orbitals brings, so the crystal may be unstable against one.", "The hull is built from a list of measured and predicted phases of these elements, in the same method. Most of those were relaxed by a learned potential and then loosely by DFT, which in a few left the potential's cell as it was.", "In our tests the cohesive energies of 22 transition metals missed by 0.4 eV per atom on average, and a compound carries its elements' errors in proportion.", "The states at the Fermi level are averaged over about 0.1 eV.", "A label such as Sc1 counts that element's sites, in the structure's order.", "Our list of phases has no other structure of this formula, so none was compared.", "r²SCAN puts the magnetic metals Cr, Fe and Co too low in energy beside many of their compounds, so one that has been made can seem unstable, most of all where that element is among its competing phases. In our tests, the formation energies of CoSb, Co₂P, Zr₂Co, HfCo₂, FeGe, FeSi and Cr₃Si lay about 0.1 to 0.2 eV per atom above measured ones, but those of Pt's alloys with Cr or Fe (CrPt₃, FePt, FePt₃ and Fe₃Pt) lay about as far below.", "r²SCAN can give a metal moments that are too large, or that the real one lacks, and can choose the wrong order."], "values": {"formation_energy_eV_per_atom": -0.314, "energy_above_hull_meV_per_atom": 38, "cohesive_energy_eV_per_atom": 4.34, "band_gap_eV": 0.0, "states_at_fermi_level_per_eV_per_atom": 0.63, "unenhanced_sommerfeld_coefficient_mJ_per_K2_per_mol_of_atoms": 1.48, "density_g_per_cm3": 4.73, "volume_Å3_per_atom": 17.24, "magnetic_order": "ferrimagnetic", "kind_of_order_is_decided_in_this_method": true, "net_moment_μB_per_formula_unit": 0.01, "dimensions_of_bonding": 3, "is_polar": false, "nearest_neighbours_Å": {"Sc–Co": 2.64, "Sc–Cu": 2.73, "Sc–Al": 2.88}, "neighbours": {"Sc1": "1 Co at 2.64 Å, 4 Cu (3 at 2.73 and 1 at 2.85 Å), 3 Al at 2.88 Å and 6 Sc (3 at 3.23 and 3 at 3.47 Å)", "Sc2": "3 Co at 2.78 Å, 4 Cu (1 at 2.83 and 3 at 2.93 Å), 1 Al at 2.96 Å and 6 Sc (3 at 3.10 and 3 at 3.23 Å)", "Co": "8 Sc (2 at 2.64 and 6 at 2.78 Å) [cube]", "Cu": "8 Sc at 2.73 to 2.93 Å and 3 Al at 3.17 Å", "Al": "8 Sc (6 at 2.88 and 2 at 2.96 Å) and 6 Cu at 3.17 Å"}, "shortest_distances_of_other_pairs_Å": {"Co–Cu": 3.34}, "lowest_mixture_of_other_formulas": [{"formula": "ScCu", "space_group": "Pm-3m", "share_of_atoms": 0.5, "formation_energy_eV_per_atom": -0.27, "structure_is_from": "the Materials Project"}, {"formula": "Sc2CoAl", "space_group": "P4/mmm", "share_of_atoms": 0.5, "formation_energy_eV_per_atom": -0.435, "structure_is_from": "Alexandria"}], "energy_above_that_mixture_meV_per_atom": 38}, "structure": {"cell": {"a": 4.602, "c": 22.56}, "sites": [["Sc", "6c", 0, 0, 0.1172], ["Sc", "6c", 0, 0, 0.3689], ["Co", "3a", 0, 0, 0], ["Cu", "6c", 0, 0, 0.2434], ["Al", "3b", 0, 0, 0.5]], "relaxed_in": "r²SCAN", "before_relaxation": {"source": "a calculated one from the Alexandria database", "space_group": "R-3m", "cell": {"a": 4.617, "c": 22.528}, "sites": [["Sc", "6c", 0, 0, 0.116], ["Sc", "6c", 0, 0, 0.3685], ["Co", "3a", 0, 0, 0], ["Cu", "6c", 0, 0, 0.2413], ["Al", "3b", 0, 0, 0.5]]}}, "notes_on_the_results": {"notes": ["The formation energy is relative to hcp Sc (ferromagnetic in r²SCAN, unlike the real metal; the moments lower that metal by about 40 meV per Sc atom), ferromagnetic fcc Co (lower in r²SCAN than its usual form), fcc Cu and fcc Al."]}, "run_times": {"relaxation_and_ground_state": ["The learned potential PET-OMat, first guess at the structure, which DFT may not use (8 atoms): 8 s on 4 vCPUs (AMD EPYC).", "r²SCAN single point, 4 runs: from 8 s (8 atoms, 256 k-points, light settings) to 30 s (16 atoms, 128 k-points, spin-polarised, light settings) on 4 vCPUs (AMD EPYC), summing to 63 s.", "r²SCAN single point, 7 runs (spin-polarised): from 14 s (16 atoms, 128 k-points, light settings) to 37 s (32 atoms, 256 k-points) on 16 vCPUs (AMD EPYC), summing to 2.2 min.", "r²SCAN relaxation (8 atoms, 256 k-points, spin-polarised, 5 steps): 11 s on 16 vCPUs (AMD EPYC).", "r²SCAN single point with band energies (8 atoms, 1,024 k-points, bands at 154 k-points, spin-polarised): 18 s on 16 vCPUs (AMD EPYC).", "Together these used 48 vCPU-minutes."]}}